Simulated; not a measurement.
{"material": "amorphous Hf₀.₈Nb₀.₂O₁.₈N₀.₂ on 4H-SiC", "family": "amorphous insulators on GaN and silicon carbide", "design": {"channel": "4H-SiC", "host": "Hf", "guest": "Nb", "share": 0.2, "nitrogen": 0.1}, "what": "one cell of amorphous Hf₀.₈Nb₀.₂O₁.₈N₀.₂", "formula": "Hf28Nb7N7O63", "method": "Quenched from the melt with the learned potential PET-MAD, which also gave the vibrations, and relaxed with its cell in r²SCAN (our DFT code). The gap with vibrations is from one snapshot, so its difference from the gap at rest is noisy. A gap is at Γ. It passes over one filled level for every 20 anions, and up to as many empty ones that are spread over fewer than ten atoms. The optical permittivity is from r²SCAN in VASP.", "check_against_measurements": {"summary": "Barriers for holes were compared with 18 photoemission values from three groups, mostly of simple oxides on GaN. A change of insulator within one group's values was 0.63 eV off, against 1.03 eV for predicting no change, but among the metal oxides alone it was hardly better than predicting no change. Barriers for electrons failed the same check (1.6 eV off, no better than no change), and oxynitrides, the interface's own dipole and the other properties are unchecked.", "properties": {"barrier for holes": {"bar": "missed, with an error in a change of 0.63 eV, where 0.5 was allowed and predicting no change gives 1.03", "least_change_taken_as_resolved": "0.65 eV"}}, "failed": {"barrier for electrons": "an error in a change of 1.63 eV, against a bar of 0.50 and 1.60 for predicting no change"}}, "known_limit": "Against 12 measured cases on GaN and SiC, ten of this method's conduction edges were within about 0.8 eV, as often high as low. MgO's was about 3 eV too low, and that of an oxide of Al and Ti 1.5 eV too high. So a change in the barrier for electrons between insulators was no better than predicting none.", "caveats": ["By our own rule, a cell is partly crystallised if its cations' strongest Bragg peak is over half a perfect crystal's. Glassy ones have 0.15 to 0.4 of it, and some lie between.", "The hybrid's gaps of these glasses can miss those of real films by about 2 eV either way. Silica's is 9.9 eV against a measured 8.9 (Afanas'ev and Stesmans, 2000), and MgO's barriers on GaN are 2.3 eV for holes and 0.1 for electrons, against a measured 1.2 and 2.8 (Supardan and colleagues, 2019)."], "quench_ps": 14.4, "partly_crystallised": false, "density_g_cm3": 7.557, "optical_permittivity_zz": 4.185, "gap_ev": {"r2scan": 4.021, "hse06": 5.003, "dielectric_dependent_pbe0": 5.669, "dielectric_dependent_pbe0_with_vibrations": 5.473}, "cations": {"Hf": {"anions_around": 6.321, "median_bond_angstrom": 2.124}, "Nb": {"anions_around": 5.571, "median_bond_angstrom": 1.962}}, "largest_force_left_ev_angstrom": 0.041, "structure_from_learned_potential": {"lattice_angstrom": [[11.379, 0.0, 0.0], [0.0, 11.379, 0.0], [0.0, 0.0, 11.379]], "sites_fractional": [["O", 0.4888, 0.0701, 0.416], ["Hf", 0.5934, 0.1713, 0.5141], ["Hf", 0.1814, 0.6461, 0.9952], ["O", 0.3465, 0.5052, 0.4872], ["Hf", 0.4586, 0.0517, 0.8056], ["Hf", 0.5988, 0.3592, 0.7417], ["O", 0.1422, 0.9855, 0.7964], ["O", 0.7511, 0.7417, 0.9147], ["O", 0.3959, 0.9117, 0.9337], ["N", 0.3527, 0.9608, 0.2045], ["O", 0.0009, 0.7327, 0.9854], ["O", 0.8849, 0.4331, 0.8987], ["O", 0.6427, 0.2972, 0.9112], ["Nb", 0.129, 0.3014, 0.6123], ["O", 0.1846, 0.3127, 0.9568], ["Nb", 0.4181, 0.0982, 0.2675], ["Hf", 0.8662, 0.7165, 0.5787], ["Hf", 0.7312, 0.4285, 0.9999], ["Hf", 0.0279, 0.876, 0.861], ["Hf", 0.6819, 0.7159, 0.0857], ["O", 0.0107, 0.1859, 0.9961], ["O", 0.1829, 0.7552, 0.8477], ["O", 0.0725, 0.55, 0.8537], ["O", 0.1402, 0.3791, 0.414], ["N", 0.2355, 0.7574, 0.1237], ["Hf", 0.3548, 0.7974, 0.7997], ["Hf", 0.0117, 0.3729, 0.0127], ["O", 0.1, 0.2212, 0.7485], ["O", 0.5689, 0.1402, 0.2011], ["Nb", 0.5227, 0.4958, 0.1902], ["O", 0.8487, 0.0315, 0.2522], ["O", 0.0576, 0.5351, 0.0814], ["O", 0.6842, 0.878, 0.378], ["O", 0.9236, 0.951, 0.7285], ["O", 0.3786, 0.4265, 0.2446], ["Hf", 0.1686, 0.9116, 0.1721], ["O", 0.7155, 0.3137, 0.6009], ["Hf", 0.4667, 0.5387, 0.9007], ["Hf", 0.5388, 0.2356, 0.0503], ["O", 0.2864, 0.2678, 0.5584], ["O", 0.6459, 0.5015, 0.8454], ["O", 0.765, 0.0981, 0.8212], ["N", 0.7891, 0.74, 0.2273], ["Hf", 0.9514, 0.0538, 0.0948], ["Hf", 0.4131, 0.8173, 0.0898], ["O", 0.5961, 0.5596, 0.039], ["O", 0.0487, 0.1761, 0.4907], ["O", 0.8421, 0.4178, 0.418], ["O", 0.5538, 0.0885, 0.955], ["Hf", 0.6631, 0.7372, 0.765], ["O", 0.5883, 0.5024, 0.6149], ["O", 0.0892, 0.0724, 0.2245], ["O", 0.6066, 0.8724, 0.0568], ["O", 0.1426, 0.3296, 0.1766], ["O", 0.2851, 0.6828, 0.6603], ["Hf", 0.004, 0.4883, 0.4352], ["O", 0.6399, 0.922, 0.802], ["Hf", 0.9004, 0.6152, 0.8753], ["Hf", 0.1265, 0.6214, 0.7027], ["O", 0.7728, 0.1258, 0.0723], ["O", 0.0164, 0.6147, 0.5571], ["O", 0.4562, 0.3949, 0.031], ["Hf", 0.7051, 0.9955, 0.9626], ["O", 0.2951, 0.2018, 0.3314], ["N", 0.6419, 0.3626, 0.1577], ["N", 0.5254, 0.6899, 0.1986], ["O", 0.7138, 0.2296, 0.3881], ["O", 0.1659, 0.4541, 0.6573], ["O", 0.8656, 0.3442, 0.1078], ["O", 0.1087, 0.9732, 0.0181], ["Hf", 0.9539, 0.6724, 0.1603], ["Nb", 0.2802, 0.3547, 0.0836], ["Hf", 0.7665, 0.2324, 0.2174], ["O", 0.5034, 0.7124, 0.4897], ["O", 0.5435, 0.1723, 0.6891], ["O", 0.9283, 0.2418, 0.3099], ["O", 0.5989, 0.5221, 0.3365], ["O", 0.7705, 0.0937, 0.5584], ["N", 0.4951, 0.6803, 0.767], ["O", 0.8843, 0.9444, 0.9731], ["O", 0.438, 0.4262, 0.7703], ["O", 0.9823, 0.7363, 0.7446], ["O", 0.3301, 0.1493, 0.8578], ["Hf", 0.4382, 0.604, 0.6027], ["Hf", 0.6771, 0.444, 0.4772], ["Hf", 0.1071, 0.2182, 0.3224], ["Nb", 0.8386, 0.8803, 0.3197], ["O", 0.749, 0.6304, 0.4742], ["O", 0.367, 0.2085, 0.1098], ["O", 0.7383, 0.8322, 0.6314], ["O", 0.0, 0.5965, 0.3058], ["N", 0.5122, 0.3251, 0.46], ["O", 0.3822, 0.6902, 0.9591], ["Hf", 0.6193, 0.713, 0.3639], ["Hf", 0.1616, 0.1312, 0.8851], ["O", 0.7978, 0.6233, 0.7213], ["O", 0.8234, 0.5886, 0.0522], ["Hf", 0.8738, 0.2405, 0.4882], ["O", 0.0011, 0.8461, 0.2117], ["Nb", 0.3546, 0.3542, 0.4305], ["Nb", 0.7765, 0.9977, 0.6972], ["O", 0.9164, 0.8405, 0.4574], ["O", 0.2881, 0.505, 0.0027], ["O", 0.9679, 0.3603, 0.5819], ["O", 0.4025, 0.9289, 0.7001]]}, "structure_after_r2scan": {"lattice_angstrom": [[11.373, -0.208, -0.306], [-0.208, 11.491, -0.116], [-0.306, -0.116, 11.369]], "sites_fractional": [["O", 0.4788, 0.0939, 0.4034], ["Hf", 0.5995, 0.1799, 0.5017], ["Hf", 0.1752, 0.6362, 0.9987], ["O", 0.3416, 0.5051, 0.4735], ["Hf", 0.4845, 0.0673, 0.7889], ["Hf", 0.5946, 0.3669, 0.7124], ["O", 0.146, 0.0147, 0.8445], ["O", 0.747, 0.7272, 0.8959], ["O", 0.4281, 0.835, 0.968], ["N", 0.3487, 0.9619, 0.2169], ["O", 0.0032, 0.7286, 0.9901], ["O", 0.8779, 0.4232, 0.8956], ["O", 0.5983, 0.3129, 0.8925], ["Nb", 0.1353, 0.3118, 0.6124], ["O", 0.1835, 0.3485, 0.9728], ["Nb", 0.4011, 0.1137, 0.2527], ["Hf", 0.8841, 0.7383, 0.5939], ["Hf", 0.7223, 0.4284, 0.9867], ["Hf", 0.0341, 0.8835, 0.8727], ["Hf", 0.6831, 0.714, 0.0719], ["O", 0.0288, 0.1835, 0.9986], ["O", 0.1847, 0.7705, 0.8543], ["O", 0.0717, 0.5523, 0.8478], ["O", 0.1325, 0.3772, 0.4202], ["N", 0.2432, 0.7594, 0.1237], ["Hf", 0.3586, 0.7882, 0.8103], ["Hf", 0.0007, 0.3635, 0.0158], ["O", 0.1323, 0.2402, 0.7558], ["O", 0.544, 0.1568, 0.1784], ["Nb", 0.5229, 0.4897, 0.1751], ["O", 0.8671, 0.9992, 0.2397], ["O", 0.0402, 0.53, 0.0685], ["O", 0.6914, 0.8698, 0.3727], ["O", 0.9296, 0.9456, 0.7222], ["O", 0.4004, 0.3973, 0.2548], ["Hf", 0.1623, 0.8972, 0.1951], ["O", 0.7257, 0.3268, 0.5931], ["Hf", 0.4591, 0.5242, 0.8771], ["Hf", 0.4907, 0.2359, 0.02], ["O", 0.2876, 0.2713, 0.5598], ["O", 0.6573, 0.5035, 0.8256], ["O", 0.7923, 0.1048, 0.8159], ["N", 0.7908, 0.7225, 0.2249], ["Hf", 0.9602, 0.055, 0.0959], ["Hf", 0.4116, 0.8126, 0.1321], ["O", 0.5849, 0.5556, 0.0201], ["O", 0.0425, 0.1809, 0.4965], ["O", 0.846, 0.417, 0.4142], ["O", 0.5591, 0.0879, 0.9544], ["Hf", 0.6704, 0.6778, 0.7432], ["O", 0.6018, 0.5327, 0.6125], ["O", 0.0964, 0.0652, 0.2365], ["O", 0.6533, 0.8798, 0.0651], ["O", 0.1119, 0.328, 0.1842], ["O", 0.2875, 0.6956, 0.6515], ["Hf", 0.0094, 0.4928, 0.4478], ["O", 0.6323, 0.9567, 0.7872], ["Hf", 0.9061, 0.6061, 0.8753], ["Hf", 0.1327, 0.6328, 0.7085], ["O", 0.7821, 0.1226, 0.0771], ["O", 0.026, 0.6325, 0.557], ["O", 0.419, 0.405, 0.0245], ["Hf", 0.7106, 0.9987, 0.9572], ["O", 0.2842, 0.2157, 0.3277], ["N", 0.6286, 0.3672, 0.1381], ["N", 0.532, 0.6833, 0.1918], ["O", 0.7077, 0.2277, 0.3753], ["O", 0.1708, 0.469, 0.6476], ["O", 0.8515, 0.3457, 0.1035], ["O", 0.0934, 0.947, 0.0466], ["Hf", 0.9508, 0.6571, 0.1651], ["Nb", 0.2617, 0.3721, 0.1264], ["Hf", 0.7518, 0.2392, 0.204], ["O", 0.5052, 0.7079, 0.4819], ["O", 0.5492, 0.1809, 0.6742], ["O", 0.916, 0.2281, 0.3037], ["O", 0.6061, 0.517, 0.3292], ["O", 0.7692, 0.0998, 0.559], ["N", 0.493, 0.6735, 0.7709], ["O", 0.8866, 0.9482, 0.9652], ["O", 0.4351, 0.433, 0.7279], ["O", 0.9895, 0.7418, 0.7513], ["O", 0.3698, 0.1752, 0.8728], ["Hf", 0.4292, 0.6084, 0.595], ["Hf", 0.6919, 0.4656, 0.4776], ["Hf", 0.0949, 0.2164, 0.3297], ["Nb", 0.8472, 0.8643, 0.3184], ["O", 0.761, 0.6385, 0.475], ["O", 0.3288, 0.202, 0.0987], ["O", 0.7385, 0.8173, 0.6515], ["O", 0.0015, 0.5706, 0.3008], ["N", 0.5208, 0.3397, 0.4859], ["O", 0.3109, 0.6012, 0.8947], ["Hf", 0.6254, 0.7073, 0.3621], ["Hf", 0.1922, 0.169, 0.9017], ["O", 0.8257, 0.6008, 0.7077], ["O", 0.8143, 0.5836, 0.0423], ["Hf", 0.8701, 0.2447, 0.486], ["O", 0.0141, 0.8116, 0.2428], ["Nb", 0.363, 0.3516, 0.4364], ["Nb", 0.7814, 0.9995, 0.6963], ["O", 0.9233, 0.8505, 0.4677], ["O", 0.2666, 0.5295, 0.1203], ["O", 0.9714, 0.3633, 0.5864], ["O", 0.3823, 0.9387, 0.7352]]}, "run_times": ["r²SCAN and HSE06 on the channel's crystal in our DFT code (8 atoms): 8 s on 16 vCPUs (Intel Xeon).", "melt, quench and vibrations of the glass with PET-MAD, 6 runs (105 atoms): 1,844 to 2,011 s each on 4 vCPUs (AMD EPYC).", "r²SCAN relaxation of the glass in our DFT code, 6 runs (105 atoms): 207 to 831 s each on 16 vCPUs (AMD EPYC, Intel Xeon).", "levels of the glass in our DFT code, once with HSE06 and twice with dielectric-dependent PBE0, 6 runs (105 atoms): 515 to 968 s each on 16 vCPUs (AMD EPYC, Intel Xeon).", "melt and quench of the insulator on the channel with PET-MAD, 10 runs (269 atoms): 664 to 19,338 s each on 16 vCPUs (AMD EPYC, Intel Xeon).", "r²SCAN relaxation of the stack in our DFT code, 10 runs (365 atoms): 257 to 823 s each on 16 vCPUs (AMD EPYC, Intel Xeon)."]}